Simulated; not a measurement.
{"formula": "Ca2FeOsO6", "space_group": "P2_1/c", "property": "lattice thermal conductivity", "of": {"temperature_K": 300}, "method": {"name": "the phonons' Boltzmann equation with three-phonon, four-phonon and isotope scattering but none by spins, and wave-like tunnelling between branches, on forces from r²SCAN+U", "program": "The DFT code, phono3py 4.13 and FourPhonon 1.3, with our own scripts for the force constants", "known_error": "In our test of r²SCAN near 300 K on 44 crystals that are bonded in three dimensions, it lay typically 13% above single crystals' measured values and 50% above polycrystals', and one in ten was off by a factor of 2. None of those was a metal or a magnet, or held hydrogen."}, "notes": ["The crystal is taken as perfectly ordered, and any mixing of its elements on one kind of site, as in a solid solution, would usually lower the conductivity, and greatly if their masses differ widely.", "The conductivity is a mean over directions, for the perfect lattice as it is at 0 K, whether or not that survives to this temperature.", "The force constants were fitted to the forces in 70 randomly displaced supercells, with Born charges found by perturbation theory with PBEsol+U, on the crystal as relaxed in that, with a U of 3.5 eV on Fe and 2.5 eV on Os.", "The forces are those of the ferrimagnetic state that was calculated, at 0 K. Heat that the spins carry is left out, and so is their scattering of phonons. That scattering would lower the lattice's part, above all where the spins are disordered. In our test at 300 K, MnF₂, MnO and MnTe, and NiO and Fe₂O₃ with a U, came out at 0.7 to 1.4 times their measured conductivities, but Cr₂O₃ at 3.4 times.", "The strongest bonds set the cubic forces' share, which says little of a loosely held atom.", "The carriers' medians are weighted by the heat that each mode carries, and that of the free path needn't be the product of the other two. These medians follow whichever modes still carry the heat, so more scattering can raise them.", "Branches are counted from the lowest at each wavevector.", "The phonons' mesh has 315 wavevectors, and a listed mode's share of the heat is that of all its equivalent wavevectors together. The modes nearest Γ also stand for the longer waves that the mesh misses, so their shares, and those of the lowest frequencies, depend on the mesh.", "Tunnelling between branches is in the conductivity, and is left out of the shares of the heat and of the medians.", "An element's sites are numbered in the order in which the structure lists them.", "The heat capacity and the diffusivity too are the vibrations' alone.", "Wavevectors q are in the reciprocal axes of the conventional cell.", "The values leave out spin–orbit coupling.", "The remaining notes are on the crystal's structure and ground state.", "With spin–orbit coupling a gap in r²SCAN+U is usually too narrow, so it needn't be nearer the real one than the gap without.", "The magnetic orders were compared without spin–orbit coupling, which is strong on Os, and can change which is lowest.", "r²SCAN+U can choose the wrong magnetic order, or give one to a crystal that really has none."], "caution": "The crystal's structure or ground state is in some doubt; see the notes after the results.", "structure": {"cell": {"a": 5.372, "b": 5.528, "c": 9.359, "beta": 125.01}, "sites": [["Ca", "4e", 0.2366, 0.0534, 0.7493], ["Fe", "2a", 0, 0, 0], ["Os", "2d", 0.5, 0, 0.5], ["O", "4e", 0.16, 0.2005, 0.4539], ["O", "4e", 0.2557, 0.7085, 0.4522], ["O", "4e", 0.3439, 0.0265, 0.2536]], "relaxed_in": "r²SCAN+U (U = 2.5 eV on Fe)", "starting_structure": "a calculated one from the Materials Project"}, "values": {"conductivity_W_per_m_K": 5.5, "conductivity_by_axis_W_per_m_K": {"a": 5.4, "b": 5.1, "c": 5.8}, "principal_conductivities_W_per_m_K": [5.1, 5.4, 5.9], "isotopically_pure_conductivity_W_per_m_K": 5.5, "conductivity_in_100_nm_grains_W_per_m_K": 4.0, "conductivity_by_axis_within_one_100_nm_grain_W_per_m_K": {"a": 3.9, "b": 3.8, "c": 4.1}, "frequency_below_which_heat_is_carried_in_100_nm_grains_cm-1": {"50%": 86, "90%": 225}, "percent_of_heat_by_the_lowest_three_branches_in_100_nm_grains": 64, "lattice_thermal_diffusivity_mm2_per_s": 1.9, "isochoric_heat_capacity_MJ_per_m3_K": 2.87, "heat_carriers": {"median_free_path_nm": 34, "median_speed_km_per_s": 3.3, "median_lifetime_ps": 8.1, "percent_of_heat_capacity_that_carries_half_the_heat": 0.63}, "frequency_below_which_heat_is_carried_cm-1": {"50%": 77, "90%": 191}, "percent_of_heat_by_frequency_cm-1": {"0 to 50": 22, "50 to 100": 50, "100 to 150": 13, "150 to 200": 6, "200 to 250": 3, "250 to 300": 2, "over 300": 4}, "percent_of_heat_by_branch": {"1": 23, "2": 23, "3": 27, "4": 4, "5": 3, "6": 1, "7 to 60": 17}, "modes_that_carry_the_most_heat": [{"branch": 3, "at": "q = (1/9, 0, 0)", "equivalent_wavevectors": 2, "frequency_cm-1": 56, "speed_km_per_s": 6.5, "lifetime_ps": 24, "percent_of_heat": 4.0}, {"branch": 3, "at": "q = (1/9, 0, −1/5)", "equivalent_wavevectors": 2, "frequency_cm-1": 52, "speed_km_per_s": 6.4, "lifetime_ps": 25, "percent_of_heat": 4.0}, {"branch": 3, "at": "q = (0, 1/7, 1/5)", "equivalent_wavevectors": 4, "frequency_cm-1": 84, "speed_km_per_s": 6.4, "lifetime_ps": 13, "percent_of_heat": 3.9}, {"branch": 3, "at": "q = (0, 1/7, 0)", "equivalent_wavevectors": 2, "frequency_cm-1": 58, "speed_km_per_s": 6.4, "lifetime_ps": 15, "percent_of_heat": 2.9}, {"branch": 3, "at": "q = (0, 0, 1/5)", "equivalent_wavevectors": 2, "frequency_cm-1": 61, "speed_km_per_s": 6.7, "lifetime_ps": 14, "percent_of_heat": 2.6}, {"branch": 3, "at": "q = (1/9, 1/7, 0)", "equivalent_wavevectors": 4, "frequency_cm-1": 82, "speed_km_per_s": 6.2, "lifetime_ps": 8.5, "percent_of_heat": 2.4}, {"branch": 1, "at": "q = (0, 0, 1/5)", "equivalent_wavevectors": 2, "frequency_cm-1": 31, "speed_km_per_s": 3.5, "lifetime_ps": 44, "percent_of_heat": 2.3}, {"branch": 2, "at": "q = (0, 1/7, 0)", "equivalent_wavevectors": 2, "frequency_cm-1": 34, "speed_km_per_s": 3.9, "lifetime_ps": 30, "percent_of_heat": 2.2}], "heat_capacity_weighted_anharmonic_linewidth_percent_of_frequency": 2.2, "cubic_forces_at_classical_thermal_displacements_percent_of_harmonic": 16, "four_phonon_percent_of_heat_carrying_phonons_scattering": 7, "tunnelling_percent_of_conductivity": 10}, "ground_state": {"method": "r²SCAN+U", "program": "dft", "energy_above_hull_meV_per_atom": 0, "magnetic_order": "ferrimagnetic"}, "notes_on_the_results": {"notes": ["The direction of the lowest principal value lies along b.", "The conductivity would be 7% higher without four-phonon scattering, and unchanged in the relaxation-time approximation.", "Our own correction for the longest sound waves, which phono3py's mesh samples poorly, gives 16% of the conductivity.", "The grains' walls are taken to scatter every phonon. The conductivity in grains includes 0.56 W/(m K) of tunnelling, which was calculated again with the walls' scattering added to the modes' widths. The values by axis within one grain include tunnelling.", "Tunnelling isn't calculated again for the mean values without four-phonon scattering and with one isotope of each element, but is held at 0.56 W/(m K).", "By the fitted force constants, the lowest optical mode at Γ is 100 cm⁻¹, moving the atoms mostly along a, with 59% of its kinetic energy on Os, 20% on O (10% on O1) and 16% on Ca; and the lowest mode of the waves that double the cell, at q = (0, 0, 1/2), is 72 cm⁻¹, moving the atoms mostly along a, with 49% of its kinetic energy on Os, 22% on O, 17% on Ca and 12% on Fe. A mode can be low because its atoms are heavy, so these shares needn't show which atom is held most loosely.", "A separate calculation of its harmonic spectrum, by frozen waves, found no imaginary mode at its own wavevectors.", "The remaining notes are on the crystal's structure and ground state.", "The crystal has moments on Os, which has no U, and in our tests on such compounds the gap in r²SCAN+U was typically a third of HSE06's."]}, "run_times": {"this_property": ["Drawing of randomly displaced supercells: 2 s on 4 vCPUs (AMD EPYC).", "r²SCAN+U single point, 74 runs (spin-polarised): from 16 s (60 atoms, 9 k-points) to 96 s (100 atoms, 18 k-points) on 16 vCPUs (AMD EPYC), summing to 50 min.", "PBEsol+U single point (20 atoms, 36 k-points, spin-polarised): 16 s on 4 vCPUs (AMD EPYC).", "PBEsol+U single point (20 atoms, 200 k-points, spin-polarised): 17 s on 16 vCPUs (AMD EPYC).", "PBEsol+U relaxation (20 atoms, 36 k-points, spin-polarised, 5 steps): 13 s on 16 vCPUs (AMD EPYC).", "PBEsol+U single point with band energies, 3 runs (20 atoms, 200 k-points, spin-polarised): from 16 s (bands at 59 k-points) to 33 s (bands at 183 k-points) on 16 vCPUs (AMD EPYC), summing to 66 s.", "PBEsol+U DFPT permittivity and Born charges with their ground state (20 atoms, 96 k-points, further k-points of its own for the field's response, spin-polarised): 2.1 min on 16 vCPUs (AMD EPYC).", "phono3py and FourPhonon, phonon Boltzmann transport with three-phonon scattering and randomly sampled four-phonon processes, after a fit of force constants to given forces (20 atoms, 315 three-phonon q-points): 7.4 min on 16 vCPUs (AMD EPYC).", "Together these used 16 vCPU-hours."]}}